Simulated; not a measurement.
{"formula": "BaNpO4(OH)·H2O", "space_group": "P-1", "property": "infrared spectrum", "method": {"name": "r²SCAN, from the harmonic vibrations at Γ and the Born charges", "program": "dft", "known_error": "In our tests of r²SCAN on 200 measured infrared and Raman lines of 41 crystals, half of the frequencies were within 1.6% and nine in ten within 7%, soft ones worst, but no intensity was compared with a measurement."}, "notes": ["By symmetry, the optical modes are 30Ag, seen in Raman spectra alone; and 33Au, seen in infrared spectra alone.", "Only a few kinds of bond are examined in naming a mode's motion, so it may also stretch others.", "The lines are at their harmonic, transverse frequencies. Stability away from Γ wasn't calculated. Intensities are areas, averaged over directions and for a mole of the formula as it's written. A relative one has the largest as 100, and is null where symmetry forbids the line. Only the main shares of the kinetic energy are given.", "Harmonic stretches of bonds to H lie several per cent above the real ones.", "The values leave out spin–orbit coupling.", "The remaining notes are on the crystal's structure and ground state.", "Where empty 5f levels set the gap, that in r²SCAN can be far narrower than a hybrid functional's, and we haven't tested it against measurement.", "With spin–orbit coupling a gap in r²SCAN is usually too narrow, so it needn't be nearer the real one than the gap without."], "caution": "Some of these results are doubtful; see the notes after them.", "structure": {"cell": {"a": 6.79, "b": 7.009, "c": 7.406, "alpha": 89.58, "beta": 65.52, "gamma": 66.42}, "sites": [["Ba", "2i", 0.2089, 0.4601, 0.167], ["Np", "1a", 0, 0, 0], ["Np", "1h", 0.5, 0.5, 0.5], ["O", "2i", 0.0754, 0.2341, 0.9799], ["O", "2i", 0.2108, 0.4918, 0.54], ["O", "2i", 0.2475, 0.8418, 0.0712], ["O", "2i", 0.2938, 0.8658, 0.6585], ["O", "2i", 0.3207, 0.0808, 0.3245], ["O", "2i", 0.4648, 0.4384, 0.7554], ["H", "2i", 0.2667, 0.9543, 0.5612], ["H", "2i", 0.3443, 0.964, 0.2354], ["H", "2i", 0.4774, 0.061, 0.3121]], "relaxed_in": "r²SCAN", "starting_structure": "a calculated one from the Materials Project"}, "values": {"infrared_active_lines": 33, "strongest_line_cm-1": 3549, "its_intensity_km_per_mol": 1155, "total_intensity_km_per_mol": 8106, "highest_polar_longitudinal_frequency_cm-1": 3624, "lines": [{"frequency_cm-1": 53, "symmetry": "Au", "relative_intensity": 2, "raman_active": false, "kinetic_energy": "Np 51%, Ba 30%, O 18%"}, {"frequency_cm-1": 71, "symmetry": "Ag", "relative_intensity": null, "raman_active": true, "kinetic_energy": "Ba 94%"}, {"frequency_cm-1": 83, "symmetry": "Au", "relative_intensity": 0, "raman_active": false, "kinetic_energy": "Np 55%, Ba 22%, O 21%"}, {"frequency_cm-1": 96, "symmetry": "Au", "relative_intensity": 2, "raman_active": false, "kinetic_energy": "Np 58%, Ba 23%, O 18%"}, {"frequency_cm-1": 102, "symmetry": "Ag", "relative_intensity": null, "raman_active": true, "kinetic_energy": "O 82%"}, {"frequency_cm-1": 106, "symmetry": "Au", "relative_intensity": 5, "raman_active": false, "kinetic_energy": "Np 47%, Ba 37%, O 15%"}, {"frequency_cm-1": 107, "symmetry": "Ag", "relative_intensity": null, "raman_active": true, "kinetic_energy": "Ba 82%, O 17%"}, {"frequency_cm-1": 111, "symmetry": "Ag", "relative_intensity": null, "raman_active": true, "kinetic_energy": "Ba 90%"}, {"frequency_cm-1": 112, "symmetry": "Au", "relative_intensity": 1, "raman_active": false, "kinetic_energy": "Ba 38%, O 29%, Np 29%"}, {"frequency_cm-1": 127, "symmetry": "Au", "relative_intensity": 9, "raman_active": false, "kinetic_energy": "Np 46%, Ba 38%"}, {"frequency_cm-1": 134, "symmetry": "Au", "relative_intensity": 14, "raman_active": false, "kinetic_energy": "O 55%, Np 19%"}, {"frequency_cm-1": 135, "symmetry": "Ag", "relative_intensity": null, "raman_active": true, "kinetic_energy": "O 92%"}, {"frequency_cm-1": 142, "symmetry": "Ag", "relative_intensity": null, "raman_active": true, "kinetic_energy": "O 80%", "motion": "shifts H₂O groups"}, {"frequency_cm-1": 142, "symmetry": "Au", "relative_intensity": 0, "raman_active": false, "kinetic_energy": "O 80%", "motion": "shifts H₂O groups"}, {"frequency_cm-1": 157, "symmetry": "Ag", "relative_intensity": null, "raman_active": true, "kinetic_energy": "O 99%"}, {"frequency_cm-1": 161, "symmetry": "Ag", "relative_intensity": null, "raman_active": true, "kinetic_energy": "O 97%"}, {"frequency_cm-1": 168, "symmetry": "Ag", "relative_intensity": null, "raman_active": true, "kinetic_energy": "O 93%"}, {"frequency_cm-1": 188, "symmetry": "Au", "relative_intensity": 5, "raman_active": false, "kinetic_energy": "O 87%"}, {"frequency_cm-1": 197, "symmetry": "Ag", "relative_intensity": null, "raman_active": true, "kinetic_energy": "O 97%"}, {"frequency_cm-1": 198, "symmetry": "Au", "relative_intensity": 0, "raman_active": false, "kinetic_energy": "O 97%"}, {"frequency_cm-1": 203, "symmetry": "Au", "relative_intensity": 0, "raman_active": false, "kinetic_energy": "O 96%"}, {"frequency_cm-1": 208, "symmetry": "Ag", "relative_intensity": null, "raman_active": true, "kinetic_energy": "O 89%", "motion": "shifts H₂O groups"}, {"frequency_cm-1": 211, "symmetry": "Ag", "relative_intensity": null, "raman_active": true, "kinetic_energy": "O 99%"}, {"frequency_cm-1": 215, "symmetry": "Au", "relative_intensity": 6, "raman_active": false, "kinetic_energy": "O 89%"}, {"frequency_cm-1": 249, "symmetry": "Ag", "relative_intensity": null, "raman_active": true, "kinetic_energy": "O 95%"}, {"frequency_cm-1": 264, "symmetry": "Au", "relative_intensity": 18, "raman_active": false, "kinetic_energy": "O 84%"}, {"frequency_cm-1": 274, "symmetry": "Au", "relative_intensity": 9, "raman_active": false, "kinetic_energy": "O 92%"}, {"frequency_cm-1": 306, "symmetry": "Au", "relative_intensity": 7, "raman_active": false, "kinetic_energy": "O 91%"}, {"frequency_cm-1": 314, "symmetry": "Au", "relative_intensity": 2, "raman_active": false, "kinetic_energy": "O 94%"}, {"frequency_cm-1": 344, "symmetry": "Au", "relative_intensity": 5, "raman_active": false, "kinetic_energy": "O 86%"}, {"frequency_cm-1": 345, "symmetry": "Ag", "relative_intensity": null, "raman_active": true, "kinetic_energy": "O 93%", "motion": "shifts OH groups"}, {"frequency_cm-1": 352, "symmetry": "Ag", "relative_intensity": null, "raman_active": true, "kinetic_energy": "O 96%"}, {"frequency_cm-1": 357, "symmetry": "Ag", "relative_intensity": null, "raman_active": true, "kinetic_energy": "O 97%"}, {"frequency_cm-1": 360, "symmetry": "Au", "relative_intensity": 7, "raman_active": false, "kinetic_energy": "O 89%"}, {"frequency_cm-1": 365, "symmetry": "Au", "relative_intensity": 15, "raman_active": false, "kinetic_energy": "O 85%", "motion": "shifts OH groups"}, {"frequency_cm-1": 377, "symmetry": "Ag", "relative_intensity": null, "raman_active": true, "kinetic_energy": "O 90%", "motion": "shifts OH groups"}, {"frequency_cm-1": 381, "symmetry": "Au", "relative_intensity": 5, "raman_active": false, "kinetic_energy": "O 90%"}, {"frequency_cm-1": 485, "symmetry": "Ag", "relative_intensity": null, "raman_active": true, "kinetic_energy": "H 58%, O 42%"}, {"frequency_cm-1": 490, "symmetry": "Au", "relative_intensity": 48, "raman_active": false, "kinetic_energy": "H 75%, O 25%", "motion": "turns H₂O groups"}, {"frequency_cm-1": 522, "symmetry": "Ag", "relative_intensity": null, "raman_active": true, "kinetic_energy": "O 84%, H 15%", "motion": "stretches Np–O"}, {"frequency_cm-1": 554, "symmetry": "Ag", "relative_intensity": null, "raman_active": true, "kinetic_energy": "O 95%", "motion": "stretches Np–O"}, {"frequency_cm-1": 609, "symmetry": "Au", "relative_intensity": 45, "raman_active": false, "kinetic_energy": "H 90%", "motion": "turns H₂O groups"}, {"frequency_cm-1": 627, "symmetry": "Ag", "relative_intensity": null, "raman_active": true, "kinetic_energy": "H 91%"}, {"frequency_cm-1": 665, "symmetry": "Ag", "relative_intensity": null, "raman_active": true, "kinetic_energy": "H 93%", "motion": "turns H₂O groups"}, {"frequency_cm-1": 681, "symmetry": "Au", "relative_intensity": 45, "raman_active": false, "kinetic_energy": "O 85%", "motion": "stretches Np–O"}, {"frequency_cm-1": 689, "symmetry": "Au", "relative_intensity": 70, "raman_active": false, "kinetic_energy": "O 77%", "motion": "stretches Np–O"}, {"frequency_cm-1": 697, "symmetry": "Au", "relative_intensity": 80, "raman_active": false, "kinetic_energy": "O 83%", "motion": "stretches Np–O"}, {"frequency_cm-1": 709, "symmetry": "Au", "relative_intensity": 10, "raman_active": false, "kinetic_energy": "H 87%", "motion": "turns OH groups"}, {"frequency_cm-1": 725, "symmetry": "Au", "relative_intensity": 26, "raman_active": false, "kinetic_energy": "O 86%", "motion": "stretches Np–O"}, {"frequency_cm-1": 739, "symmetry": "Ag", "relative_intensity": null, "raman_active": true, "kinetic_energy": "O 99%", "motion": "stretches Np–O"}, {"frequency_cm-1": 777, "symmetry": "Ag", "relative_intensity": null, "raman_active": true, "kinetic_energy": "O 100%", "motion": "stretches Np–O"}, {"frequency_cm-1": 845, "symmetry": "Au", "relative_intensity": 5, "raman_active": false, "kinetic_energy": "H 97%", "motion": "turns H₂O groups"}, {"frequency_cm-1": 929, "symmetry": "Ag", "relative_intensity": null, "raman_active": true, "kinetic_energy": "H 94%", "motion": "turns OH groups"}, {"frequency_cm-1": 952, "symmetry": "Au", "relative_intensity": 9, "raman_active": false, "kinetic_energy": "H 93%", "motion": "turns OH groups"}, {"frequency_cm-1": 985, "symmetry": "Ag", "relative_intensity": null, "raman_active": true, "kinetic_energy": "H 98%", "motion": "turns H₂O groups"}, {"frequency_cm-1": 1560, "symmetry": "Ag", "relative_intensity": null, "raman_active": true, "kinetic_energy": "H 93%", "motion": "bends H₂O groups"}, {"frequency_cm-1": 1562, "symmetry": "Au", "relative_intensity": 9, "raman_active": false, "kinetic_energy": "H 93%", "motion": "bends H₂O groups"}, {"frequency_cm-1": 3427, "symmetry": "Ag", "relative_intensity": null, "raman_active": true, "kinetic_energy": "H 95%", "motion": "stretches O–H"}, {"frequency_cm-1": 3445, "symmetry": "Au", "relative_intensity": 58, "raman_active": false, "kinetic_energy": "H 95%", "motion": "stretches O–H"}, {"frequency_cm-1": 3549, "symmetry": "Au", "relative_intensity": 100, "raman_active": false, "kinetic_energy": "H 94%", "motion": "stretches O–H"}, {"frequency_cm-1": 3558, "symmetry": "Ag", "relative_intensity": null, "raman_active": true, "kinetic_energy": "H 94%", "motion": "stretches O–H"}, {"frequency_cm-1": 3608, "symmetry": "Ag", "relative_intensity": null, "raman_active": true, "kinetic_energy": "H 94%", "motion": "stretches O–H"}, {"frequency_cm-1": 3609, "symmetry": "Au", "relative_intensity": 84, "raman_active": false, "kinetic_energy": "H 94%", "motion": "stretches O–H"}]}, "ground_state": {"method": "r²SCAN", "program": "dft", "energy_above_hull_meV_per_atom": 30, "magnetic_order": "none"}, "notes_on_the_results": {"notes": ["The second strongest line, at 3609 cm⁻¹, is 84% as strong as the strongest, so a small error could make them change places.", "The Born charges, as means over directions and each element's atoms, are 3.05 for Ba, 4.81 for Np, −1.58 for O and 0.54 for H. A line's dipole needn't follow from the mean Born charges, since their principal values run from 3.55 to 5.84 for Np, from −3.47 to −0.60 for O and from 0.16 to 1.06 for H."]}, "run_times": {"this_property": ["r²SCAN DFPT Γ-point phonons, permittivity and Born charges with their ground state (22 atoms, 60 k-points, 96-point k-mesh for the field's response in a reduced basis): 40 min on 16 vCPUs (Intel Xeon)."]}}